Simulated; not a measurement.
{"subject": "A step of wet etching: the Si–Si bond of Si(SiH₃)₃–SiH₃, attacked in water by HF with H₃O⁺, with 3 further water molecules", "context": "The cluster is a free molecule that stands for one site of silicon, with no lattice to hold it. The etchant is met in acidified HF. Clusters and etchants are crossed systematically, so this needn't be a workable etch, and one step's rate isn't a film's etch rate.", "cluster_smiles": "[SiH3][Si:1]([SiH3])([SiH3])[SiH3:2]", "etchant_smiles": "[FH:3].[OH3+]", "numbered_atoms": "1 is the centre, 2 leaves it, and 3 or an atom like it attacks. Protons on N, O, S and halogens are free to move, so the names are of the starting forms.", "total_charge": 1, "method": {"search": "A learned potential (OrbMol-v2), with a correction for the solvent that we fitted to DFT, searched at random for the complexes, intermediates and saddles, with protons passing directly or by way of the other molecules. It kept only paths on which the named etchant breaks the named bond, though a water may bind the centre too, and which leave the cluster's other bonds whole. So an attack by another of the molecules, on another bond or on a capping group may be faster. Most of that search ran on a quicker network that we taught to copy the potential, which then refined the lowest. All structures are closed shells, so no path by way of radicals, or of the solid's own electrons and holes, was searched.", "structures_and_vibrations": "B3LYP-D4 in PySCF, in a C-PCM continuum of water with SMD's radii (but at least 2 Å for metals), then converged the lowest candidates, followed each saddle downhill to both its ends by relaxations in short steps, and gave the vibrations, by differences of its forces. Its basis is def2-SVP on H to F, and def2-TZVP on heavier atoms without the main groups' f functions, with diffuse functions on N, chalcogens and halogens. Every structure, vibration and energy here is from DFT or beyond. ", "energies": "Final energies are single points by PySCF, in the def2-TZVPD basis with density fitting, in SMD's continuum of water at 25 °C, with SMD18's radii for Br and I and at least 2 Å for each metal. Elements past Kr have def2's scalar-relativistic core potentials, and there is no other relativity, no spin–orbit coupling and no counterpoise correction. The second continuum is C-PCM, with 1.2 times the van der Waals radii (1.32 Å for H, and at least 2.4 Å for metals) and no surface tensions. The values in a vacuum are on the same structures. There most ions with two or more negative charges don't bind their last electrons, which only the basis holds in. CCSD(T) is a composite estimate of its basis limit in a vacuum, with ωB97M-V's solvation energy added: Hartree–Fock in quadruple zeta, MP2's correlation extrapolated from triple and quadruple zeta (both by PySCF), and Psi4's DLPNO-CCSD(T) less its local MP2 in triple zeta, with its normal cut-offs, but for a tight one on pairs and looser ones on triples. The bases are jun-cc-pV(n+d)Z for H, B to F and Al to Cl, cc-pwCVnZ for the d block, and aug-cc-pwCVnZ less its highest diffuse shell for the heavier p block, with core potentials from Cu on. The d block's outer cores and the heavier p block's d shells are correlated, and other cores are frozen. On 14 small reactions of ours, the local approximation was 0.014 eV (0.6% of their mean size) from canonical CCSD(T) on average, and at most 0.04 eV (3%), and bound every complex a little too weakly.", "charges_and_bond_orders": "Charges, Wiberg's bond orders (both in intrinsic atomic orbitals) and frontier levels are ωB97M-V's in SMD. Atoms are numbered by their lines in that point's own structure, and angles are in degrees.", "free_energies": "A free energy adds to each method's energy the zero-point and thermal terms of a rigid rotor and harmonic oscillator, with Grimme's free-rotor entropy for soft modes, at 1 mol/L. Each state is the lowest arrangement that was found for it, with no symmetry number or entropy of conformers, so values are for one bond. Changes of conformer and of hydrogen bonds, the moves of protons away from an intermediate's centre or within the reactants' and products' complexes, and a metal's uptake of water are all taken to be fast.", "barriers_and_rates": "The barrier is the largest rise in free energy along the path, from the separate reactants, their complex, or any intermediate that is reached before that rise's top. B3LYP-D4, with estimated thermal terms, judges which minima off the path are so reached. But where such a minimum seemed deep enough to raise the barrier, and its way in lay within about 30 kJ/mol of that top, ωB97M-V at 25 °C settles it for all methods. Every method's barrier is along the path that is lowest by ωB97M-V, which needn't be its own lowest. Rates are Eyring's, with no tunnelling or recrossing. The continuum is that of pure water at 25 °C at every temperature, which is a rough stand-in for a hot or concentrated bath, and its own entropy is counted in the energy. Bringing molecules together costs a gas's entropy here, so a barrier from the separate reactants probably grows too fast with temperature, by roughly 15 kJ/mol in 100 K, and these rates give no reliable activation energy."}, "known_errors": "These calculations missed their check against measurements, in every method. On 31 measured rates of molecules in water, ωB97M-V's barriers are 13 kJ/mol (17%) off on average, which is over a hundredfold in rate. It orders 49 of 53 clearly different pairs of molecules' rates rightly, but its differences are about as far off as the measured ones are large. Against 19 etch rates of Si, Ge and their compounds, each taken as one site's barrier, it's 27 kJ/mol (30%) off, and orders only 16 of 21 clear pairs rightly, so it doesn't predict selectivities. Its 22 activation energies are 30 kJ/mol (51%) too low on average. No molecule tested an oxidation, fluoride's attack on Si, or any bond of Si or Ge but Si–O, and nothing tested HfO₂, ZrO₂, a low-k film or any III–V compound but AlN. For Si–Si and Si–H bonds, ωB97M-V's barriers are 4 kJ/mol (5%) off on average against five etch rates of silicon, in baths with no oxidant. In our own tests, three new searches in place of the one, with an earlier and less thorough way of following them up, moved 102 barriers by 4 kJ/mol (6%) on average, 13 of them by over 10, and by at most 26. Converging and vibrating the structures again in a triple-zeta basis on every atom moved 21 smaller cases' barriers by 1.2 kJ/mol (1.4%) on average, and by at most 4. The forces leave out the grid's response. Adding it, on a finer grid, moved 34 structures' free energies by 0.3 kJ/mol on average (0.4% of a typical barrier), and by at most 3.", "separate_reactants": {"about": "The zero of every level is the cluster alone at 1 mol/L, and the etchant together with its waters at 1 mol/L, each in the continuum. That leaves out the coming together of HF and H₃O⁺ from a dilute bath, whose free energy is +21 kJ/mol by ωB97M-V at 1 mol/L, from three waters round each.", "cluster": {"centre": "Si2", "centre's_charge": -0.2, "centre's_neighbours": [{"atoms": "Si2–Si5", "group": "SiH₃, which leaves", "length_ang": 2.345, "bond_order": 0.99, "charge": 0.43}, {"atoms": "Si2–Si1", "group": "SiH₃", "length_ang": 2.344, "bond_order": 0.99, "charge": 0.43, "angle_from_the_leaving_atom": 109}, {"atoms": "Si2–Si3", "group": "SiH₃", "length_ang": 2.345, "bond_order": 0.99, "charge": 0.43, "angle_from_the_leaving_atom": 109}, {"atoms": "Si2–Si4", "group": "SiH₃", "length_ang": 2.344, "bond_order": 0.99, "charge": 0.43, "angle_from_the_leaving_atom": 109}], "highest_filled_eV": -9.749, "lowest_empty_eV": 0.969}, "etchant_with_its_waters": {"molecules": "HF + H₃O⁺ + 3 H₂O", "highest_filled_eV": -12.274, "imaginary_modes_counted_as_real_per_cm": ["30i"]}}, "mechanism": "direct: no adduct of the new group was found to lie on the path", "lowest_path_found": [{"point": "the reactants' complex", "molecules": "Si₅H₁₂ + HF + H₃O⁺ + 3 H₂O", "free_energy_at_25_C_kJ_per_mol": {"ωB97M-V": 32.4, "PBE0-D3(BJ)": 30.9, "r²SCAN-D4": 33.2, "LC-ωPBE-D3(BJ)": 30.9, "ωB97M-V in C-PCM": 38.3}, "energy_without_thermal_terms_by_ωB97M-V_kJ_per_mol": -19.8, "centre": "Si2", "centre's_charge": -0.2, "centre's_neighbours": [{"atoms": "Si2–Si5", "group": "SiH₃, which leaves", "length_ang": 2.347, "bond_order": 0.99, "charge": 0.42}, {"atoms": "Si2–Si1", "group": "SiH₃", "length_ang": 2.346, "bond_order": 0.99, "charge": 0.43, "angle_from_the_leaving_atom": 108}, {"atoms": "Si2–Si3", "group": "SiH₃", "length_ang": 2.346, "bond_order": 0.99, "charge": 0.42, "angle_from_the_leaving_atom": 114}, {"atoms": "Si2–Si4", "group": "SiH₃", "length_ang": 2.345, "bond_order": 0.99, "charge": 0.42, "angle_from_the_leaving_atom": 109}], "imaginary_modes_counted_as_real_per_cm": ["21i"]}, {"point": "saddle 1", "what": "Between the two ends of its descents, Si2–F6 forms, Si2–Si5 breaks, H23 moves from F6 to O8, H28 moves from O8 to O7 and H31 moves from O10 to Si5.", "unstable_mode_per_cm": "219i", "that_mode_mostly_changes": ["Si5–H31", "O10–H31"], "free_energy_at_25_C_kJ_per_mol": {"ωB97M-V": 170.5, "PBE0-D3(BJ)": 178.2, "r²SCAN-D4": 176.4, "LC-ωPBE-D3(BJ)": 186.5, "ωB97M-V in C-PCM": 193.1}, "energy_without_thermal_terms_by_ωB97M-V_kJ_per_mol": 106.8, "centre": "Si2", "centre's_charge": 0.44, "centre's_neighbours": [{"atoms": "Si2–Si5", "group": "SiH₃, which leaves", "length_ang": 3.319, "bond_order": 0.15, "charge": -0.13}, {"atoms": "Si2–Si1", "group": "SiH₃", "length_ang": 2.349, "bond_order": 0.97, "charge": 0.39, "angle_from_the_leaving_atom": 78}, {"atoms": "Si2–Si3", "group": "SiH₃", "length_ang": 2.351, "bond_order": 0.97, "charge": 0.39, "angle_from_the_leaving_atom": 81}, {"atoms": "Si2–Si4", "group": "SiH₃", "length_ang": 2.362, "bond_order": 0.97, "charge": 0.39, "angle_from_the_leaving_atom": 77}, {"atoms": "Si2–F6", "group": "F", "length_ang": 1.707, "bond_order": 0.5, "charge": -0.59, "hydrogen_bonds_accepted": 1, "angle_from_the_leaving_atom": 177}], "other_changing_bonds": [{"atoms": "Si5–H31", "length_ang": 2.082, "bond_order": 0.29}, {"atoms": "O7–H28", "length_ang": 1.079, "bond_order": 0.56}, {"atoms": "O8–H28", "length_ang": 1.391, "bond_order": 0.27}, {"atoms": "O10–H31", "length_ang": 1.085, "bond_order": 0.57}]}, {"point": "the products' complex", "molecules": "Si₄H₉F + SiH₄ + H₃O⁺ + 3 H₂O", "free_energy_at_25_C_kJ_per_mol": {"ωB97M-V": -30.3, "PBE0-D3(BJ)": -3.3, "r²SCAN-D4": -9.6, "LC-ωPBE-D3(BJ)": -14.1, "ωB97M-V in C-PCM": -25.3}, "energy_without_thermal_terms_by_ωB97M-V_kJ_per_mol": -74.1, "centre": "Si2", "centre's_charge": 0.51, "centre's_neighbours": [{"atoms": "Si2–Si5", "group": "SiH₄, which leaves", "length_ang": 4.199, "bond_order": 0, "charge": 0.58}, {"atoms": "Si2–Si1", "group": "SiH₃", "length_ang": 2.354, "bond_order": 0.97, "charge": 0.38}, {"atoms": "Si2–Si3", "group": "SiH₃", "length_ang": 2.354, "bond_order": 0.97, "charge": 0.4}, {"atoms": "Si2–Si4", "group": "SiH₃", "length_ang": 2.353, "bond_order": 0.97, "charge": 0.4}, {"atoms": "Si2–F6", "group": "F", "length_ang": 1.668, "bond_order": 0.57, "charge": -0.57, "hydrogen_bonds_accepted": 1}]}], "barrier": {"at_25_C_kJ_per_mol": {"ωB97M-V": 170.5, "PBE0-D3(BJ)": 178.2, "r²SCAN-D4": 176.4, "LC-ωPBE-D3(BJ)": 186.5, "ωB97M-V in C-PCM": 193.1}, "range_over_the_methods_kJ_per_mol": 22.6, "that_range_as_percent_of_ωB97M-V's_barrier": 13, "by_ωB97M-V_it_runs": "from the separate reactants to saddle 1", "its_parts_by_ωB97M-V_kJ_per_mol": {"energy_in_a_vacuum": 200.6, "the_continuum": -93.8, "zero_point_energy": 6.7, "thermal_enthalpy": -0.3, "minus_T_times_entropy": 57.4}, "the_same_rise_by_the_structures'_B3LYP-D4_kJ_per_mol": 192.4}, "rates": [{"celsius": 25, "barrier_by_ωB97M-V_kJ_per_mol": 170.5, "log10_of_the_rate_per_second_with_1_mol_per_L_of_etchant_with_its_parts_together": {"ωB97M-V": -17.1, "PBE0-D3(BJ)": -18.4, "r²SCAN-D4": -18.1, "LC-ωPBE-D3(BJ)": -19.9, "ωB97M-V in C-PCM": -21.0}}, {"celsius": 80, "barrier_by_ωB97M-V_kJ_per_mol": 180.8, "log10_of_the_rate_per_second_with_1_mol_per_L_of_etchant_with_its_parts_together": {"ωB97M-V": -13.9, "PBE0-D3(BJ)": -15.0, "r²SCAN-D4": -14.7, "LC-ωPBE-D3(BJ)": -16.2, "ωB97M-V in C-PCM": -17.2}}], "another_path": {"mechanism": "dissociative: the bond breaks before the new group binds", "points": ["the reactants' complex", {"point": "saddle 2", "what": "Between the two ends of its descents, Si2–Si5 breaks, H23 moves from F6 to Si5 and H24 moves from O7 to F6.", "unstable_mode_per_cm": "1081i", "that_mode_mostly_changes": ["F6–H23", "Si5–H23"], "free_energy_at_25_C_kJ_per_mol": {"ωB97M-V": 191.9, "PBE0-D3(BJ)": 193.3, "r²SCAN-D4": 184.4, "LC-ωPBE-D3(BJ)": 196.3, "ωB97M-V in C-PCM": 195.7}, "energy_without_thermal_terms_by_ωB97M-V_kJ_per_mol": 139.5, "centre": "Si2", "centre's_charge": -0.05, "centre's_neighbours": [{"atoms": "Si2–Si5", "group": "SiH₃, which leaves", "length_ang": 2.586, "bond_order": 0.49, "charge": 0.6}, {"atoms": "Si2–Si1", "group": "SiH₃", "length_ang": 2.352, "bond_order": 0.97, "charge": 0.47, "angle_from_the_leaving_atom": 114}, {"atoms": "Si2–Si3", "group": "SiH₃", "length_ang": 2.363, "bond_order": 0.94, "charge": 0.45, "angle_from_the_leaving_atom": 87}, {"atoms": "Si2–Si4", "group": "SiH₃", "length_ang": 2.35, "bond_order": 0.98, "charge": 0.46, "angle_from_the_leaving_atom": 114}, {"atoms": "Si2–H23", "group": "H", "length_ang": 1.766, "bond_order": 0.39, "charge": 0.16, "angle_from_the_leaving_atom": 44}], "other_changing_bonds": [{"atoms": "Si5–H23", "length_ang": 1.788, "bond_order": 0.36}, {"atoms": "F6–H23", "length_ang": 1.389, "bond_order": 0.19}]}, {"point": "intermediate 1", "what": "an intermediate with the bond broken and nothing in its place", "molecules": "Si₄H₉⁺ + SiH₄ + HF + 4 H₂O", "free_energy_at_25_C_kJ_per_mol": {"ωB97M-V": 143.5, "PBE0-D3(BJ)": 167.9, "r²SCAN-D4": 160.8, "LC-ωPBE-D3(BJ)": 162.1, "ωB97M-V in C-PCM": 142.5}, "energy_without_thermal_terms_by_ωB97M-V_kJ_per_mol": 94.2, "centre": "Si2", "centre's_charge": 0.15, "centre's_neighbours": [{"atoms": "Si2–Si5", "group": "SiH₄, which leaves", "length_ang": 2.937, "bond_order": 0.19, "charge": 0.79}, {"atoms": "Si2–Si1", "group": "SiH₃", "length_ang": 2.357, "bond_order": 0.97, "charge": 0.48, "angle_from_the_leaving_atom": 99}, {"atoms": "Si2–Si3", "group": "SiH₃", "length_ang": 2.359, "bond_order": 0.97, "charge": 0.44, "angle_from_the_leaving_atom": 87}, {"atoms": "Si2–Si4", "group": "SiH₃", "length_ang": 2.355, "bond_order": 0.97, "charge": 0.47, "angle_from_the_leaving_atom": 118}]}, {"point": "saddle 3", "what": "Between the two ends of its descents, Si2–F6 forms.", "unstable_mode_per_cm": "121i", "that_mode_mostly_changes": ["Si2–F6"], "free_energy_at_25_C_kJ_per_mol": {"ωB97M-V": 158.1, "PBE0-D3(BJ)": 183.4, "r²SCAN-D4": 172.8, "LC-ωPBE-D3(BJ)": 178.5, "ωB97M-V in C-PCM": 160.5}, "energy_without_thermal_terms_by_ωB97M-V_kJ_per_mol": 100.0, "centre": "Si2", "centre's_charge": 0.27, "centre's_neighbours": [{"atoms": "Si2–Si5", "group": "SiH₄, which leaves", "length_ang": 3.027, "bond_order": 0.16, "charge": 0.78}, {"atoms": "Si2–Si1", "group": "SiH₃", "length_ang": 2.346, "bond_order": 0.97, "charge": 0.47, "angle_from_the_leaving_atom": 99}, {"atoms": "Si2–Si3", "group": "SiH₃", "length_ang": 2.369, "bond_order": 0.95, "charge": 0.38, "angle_from_the_leaving_atom": 88}, {"atoms": "Si2–Si4", "group": "SiH₃", "length_ang": 2.347, "bond_order": 0.97, "charge": 0.47, "angle_from_the_leaving_atom": 122}, {"atoms": "Si2–F6", "group": "F", "length_ang": 2.374, "bond_order": 0.11, "charge": -0.66, "hydrogen_bonds_accepted": 2, "angle_from_the_leaving_atom": 72}]}, "the products' complex"], "barrier_at_25_C_kJ_per_mol": {"ωB97M-V": 191.9, "PBE0-D3(BJ)": 193.3, "r²SCAN-D4": 184.4, "LC-ωPBE-D3(BJ)": 196.3, "ωB97M-V in C-PCM": 195.7}}, "net_reaction": {"about": "That bond's reaction with the neutral reagent, between separate molecules in the continuum with no explicit water, each at 1 mol/L but for water, which is pure. Against eight measured equilibria, ωB97M-V's net reactions are 28 kJ/mol (109%) too favourable for the four in which HF replaces a borate's OH, and 6 (47%) off on average for the rest. Against the NBS tables (Wagman et al., J. Phys. Chem. Ref. Data 11, Suppl. 2, 1982), ωB97M-V in SMD hydrates a lone HF 14 kJ/mol (43%) too weakly, and a water 4 kJ/mol (16%) too strongly, which by itself makes the side with HF too high.", "smiles": "F + [SiH3][Si]([SiH3])([SiH3])[SiH3] >> F[Si]([SiH3])([SiH3])[SiH3] + [SiH4]", "free_energy_at_25_C_kJ_per_mol": {"ωB97M-V": -78.7, "PBE0-D3(BJ)": -54.5, "r²SCAN-D4": -71.6, "LC-ωPBE-D3(BJ)": -61.7, "CCSD(T)": -69.8, "ωB97M-V in C-PCM": -79.9}, "energy_without_thermal_terms_by_ωB97M-V_kJ_per_mol": -68.6}, "other_saddles_or_held_points": {"about": "These are the structures' own B3LYP-D4 energies, with no thermal terms, above the reactants' complex. None is on the paths above.", "list": [{"between": ["the products' complex", "an adduct"], "is_a_saddle": true, "energy_kJ_per_mol": 138.6, "changing_bonds_ang": ["Si–Si 3.42", "Si–H 2.12", "O–H 1.07"]}, {"between": ["the products' complex", "an intermediate with the bond broken and a new group on the centre"], "is_a_saddle": true, "energy_kJ_per_mol": 141.5, "changing_bonds_ang": ["Si–H 1.98", "O–H 1.12", "O–H 1.43", "O–H 1.44", "O–H 1.07", "O–H 1.06"]}]}, "starts_in_the_search": 8321, "series": ["Si–SiH₃, with H or SiH₃ on the centre, in which what changes is the number of SiH₃ groups on the centre", "Si–SiH₃, with OH or SiH₃ on the centre, in which what changes is the number of SiH₃ groups on the centre", "Si–SiH₃, with F or SiH₃ on the centre, in which what changes is the number of SiH₃ groups on the centre", "Si–SiH₃, with SiH₃ or OSiH₃ on the centre, in which what changes is the number of OSiH₃ groups on the centre", "Si(SiH₃)₃–SiH₃ with each etchant"], "structures_ang": {"the separate cluster": ["Si -1.645 -0.179 1.660", "Si 0.002 0.001 0.002", "Si -0.176 2.089 -1.051", "Si 2.125 -0.210 0.975", "Si -0.302 -1.699 -1.583", "H -1.563 -1.501 2.335", "H -2.999 -0.040 1.061", "H -1.471 0.885 2.684", "H 0.858 2.225 -2.111", "H 0.011 3.185 -0.065", "H -1.516 2.241 -1.677", "H 2.344 0.861 1.983", "H 2.256 -1.527 1.652", "H 3.184 -0.105 -0.063", "H -1.643 -1.584 -2.216", "H 0.732 -1.605 -2.648", "H -0.197 -3.035 -0.939"], "the reactants' complex": ["Si -1.987 -0.021 -3.940", "Si -1.240 0.442 -1.764", "Si 0.844 -0.593 -1.460", "Si -0.970 2.760 -1.529", "Si -2.880 -0.276 -0.248", "F 3.703 -1.181 2.183", "O 2.961 1.065 2.104", "O 1.806 -2.824 1.717", "O 0.271 1.047 2.240", "O -0.272 -1.551 1.731", "H -2.178 -1.485 -4.128", "H -3.285 0.657 -4.199", "H -0.998 0.454 -4.943", "H 1.713 -0.270 -2.624", "H 1.518 -0.108 -0.231", "H 0.701 -2.070 -1.381", "H 0.058 3.276 -2.471", "H -2.249 3.473 -1.783", "H -0.529 3.075 -0.141", "H -4.206 0.211 -0.718", "H -2.932 -1.759 -0.174", "H -2.644 0.271 1.111", "H 2.573 -2.189 1.878", "H 1.968 1.101 2.179", "H 3.370 -0.159 2.163", "H 3.311 1.578 2.852", "H 0.852 -2.244 1.733", "H 1.925 -3.202 0.827", "H -0.075 1.355 3.095", "H -0.122 1.641 1.579", "H -0.111 -0.593 1.944", "H -0.896 -1.880 2.399"], "saddle 1": ["Si -1.619 -1.179 0.667", "Si -0.955 1.064 0.447", "Si 1.150 1.770 -0.326", "Si -1.717 2.440 2.210", "Si 0.913 0.064 3.001", "F -1.970 1.601 -0.817", "O -0.705 -1.599 -2.825", "O -1.382 0.720 -3.334", "O 1.699 -1.801 -1.799", "O 2.127 -1.745 0.779", "H -0.594 -2.155 0.230", "H -2.836 -1.386 -0.170", "H -1.988 -1.462 2.076", "H 1.785 2.658 0.681", "H 0.944 2.566 -1.570", "H 2.081 0.662 -0.644", "H -2.657 1.724 3.109", "H -0.605 3.006 3.014", "H -2.453 3.574 1.582", "H -0.379 0.340 3.723", "H 1.484 -1.008 3.906", "H 1.742 1.256 3.405", "H -1.659 1.140 -2.491", "H -0.714 -2.119 -3.649", "H 0.229 -1.654 -2.433", "H 2.271 -1.115 -2.187", "H -0.646 1.260 -3.666", "H -0.965 -0.578 -3.055", "H 1.904 -1.736 -0.216", "H 2.067 -2.646 -2.114", "H 1.539 -1.029 1.344", "H 1.910 -2.634 1.119"], "the products' complex": ["Si -0.935 0.687 -1.731", "Si -0.646 1.733 0.357", "Si -2.425 1.260 1.823", "Si -0.286 4.048 0.146", "Si 3.272 0.771 -0.812", "F 0.725 1.093 1.061", "O 1.097 -2.972 -1.940", "O -2.505 -2.725 0.193", "O 0.027 -3.185 0.396", "O 1.162 -1.531 1.990", "H -0.959 -0.788 -1.575", "H 0.145 1.067 -2.676", "H -2.242 1.145 -2.272", "H -2.210 1.930 3.132", "H -2.542 -0.205 2.041", "H -3.680 1.767 1.210", "H -1.540 4.659 -0.368", "H 0.822 4.327 -0.804", "H 0.042 4.637 1.470", "H 3.766 0.681 0.583", "H 4.413 0.610 -1.747", "H 2.635 2.090 -1.041", "H 0.461 -3.092 -0.525", "H 1.473 -2.084 -2.064", "H 1.846 -3.580 -2.056", "H 2.285 -0.306 -1.063", "H -2.694 -2.194 -0.598", "H -2.823 -2.183 0.935", "H -0.970 -2.975 0.312", "H 0.460 -2.505 1.033", "H 1.037 -0.605 1.705", "H 0.788 -1.576 2.884"], "saddle 2": ["Si 0.904 -2.392 1.882", "Si 1.484 -0.516 0.586", "Si 3.830 -0.382 0.333", "Si 0.606 1.554 1.268", "Si 1.368 -0.929 -1.964", "F -1.108 -1.272 -0.434", "O -2.316 0.625 -1.590", "O -2.810 -0.729 1.667", "O -3.715 1.460 0.358", "O -0.260 2.097 -2.105", "H 0.847 -3.583 1.000", "H 1.963 -2.577 2.906", "H -0.401 -2.174 2.547", "H 4.190 0.915 -0.285", "H 4.378 -0.470 1.710", "H 4.337 -1.506 -0.491", "H -0.850 1.612 1.021", "H 1.304 2.647 0.550", "H 0.881 1.659 2.723", "H 0.175 -0.800 -2.820", "H 1.961 -2.280 -2.004", "H 2.346 0.144 -2.237", "H 0.229 -0.930 -0.586", "H -1.874 -0.183 -1.163", "H -2.918 1.038 -0.853", "H -1.554 1.270 -1.804", "H -2.148 -0.992 0.991", "H -2.295 -0.582 2.475", "H -4.671 1.394 0.212", "H -3.479 0.705 0.962", "H -0.090 2.160 -3.059", "H -0.312 3.016 -1.798"], "intermediate 1": ["Si 0.882 -2.637 1.160", "Si 1.563 -0.523 0.373", "Si 3.814 -0.345 -0.307", "Si 0.773 1.398 1.483", "Si 0.887 -0.828 -2.469", "F -1.537 -1.218 -0.099", "O -2.352 0.818 -0.969", "O -2.751 -0.694 2.322", "O -3.443 1.765 1.282", "O -0.163 1.919 -2.121", "H 0.440 -3.470 0.020", "H 2.089 -3.237 1.785", "H -0.180 -2.473 2.175", "H 4.123 -1.390 -1.314", "H 4.062 1.006 -0.861", "H 4.604 -0.562 0.929", "H -0.646 1.231 1.855", "H 0.967 2.572 0.601", "H 1.627 1.513 2.692", "H -0.487 -0.710 -2.976", "H 1.345 -2.216 -2.281", "H 1.911 0.055 -3.045", "H 0.687 -0.287 -0.983", "H -1.591 1.340 -1.331", "H -1.909 -0.277 -0.520", "H -2.727 1.309 -0.184", "H -3.489 -1.306 2.464", "H -2.303 -1.017 1.511", "H -3.243 0.928 1.770", "H -2.936 2.452 1.742", "H -0.350 2.251 -3.014", "H 0.334 2.633 -1.690"], "saddle 3": ["Si -0.149 2.920 1.130", "Si -0.188 1.589 -0.802", "Si 1.217 2.475 -2.491", "Si -2.202 0.853 -1.755", "Si 2.052 -0.328 -0.120", "F -0.960 0.145 0.916", "O 0.286 -2.352 -1.623", "O -0.285 -3.172 2.561", "O -1.324 -2.236 0.420", "O 0.089 -0.584 3.280", "H 0.302 4.284 0.750", "H -1.512 2.988 1.704", "H 0.806 2.341 2.102", "H 0.677 3.816 -2.837", "H 1.207 1.610 -3.700", "H 2.616 2.617 -2.009", "H -3.319 1.036 -0.800", "H -2.447 1.650 -2.985", "H -2.051 -0.577 -2.116", "H 2.816 -0.606 -1.347", "H 1.695 -1.481 0.716", "H 2.573 0.825 0.636", "H -0.727 -2.387 -0.385", "H 0.730 -3.192 -1.819", "H -0.323 -0.211 2.465", "H -0.165 -2.103 -2.447", "H -0.081 -2.279 2.948", "H 0.575 -3.604 2.433", "H -0.899 -2.713 1.229", "H -1.232 -1.222 0.631", "H 0.685 0.162 -0.701", "H -0.460 -0.265 4.013"]}, "run_times": ["search by a learned potential (OrbMol-v2) plus a model of solvation (32 atoms): 916 s on 32 vCPUs (AMD EPYC).", "convergence of saddles, with the descents to their ends, by B3LYP-D4 in C-PCM water, in PySCF, 11 runs (32 atoms): 134 to 10,004 s each on 16 vCPUs (AMD EPYC, Intel Xeon).", "relaxation of the lowest candidates by B3LYP-D4 in C-PCM water, in PySCF, 4 runs (32 atoms): 251 to 881 s each on 16 vCPUs (AMD EPYC, Intel Xeon).", "vibrations by B3LYP-D4 in C-PCM water, in PySCF, 6 runs (32 atoms): 780 to 1,481 s each on 32 vCPUs (AMD EPYC, Intel Xeon).", "search by a learned potential (OrbMol-v2) plus a model of solvation, 3 runs (14 to 17 atoms): 19 to 392 s each on 16 vCPUs (AMD EPYC).", "relaxation of the lowest candidates by B3LYP-D4 in C-PCM water, in PySCF (17 atoms): 21 s on 8 vCPUs (AMD EPYC).", "vibrations by B3LYP-D4 in C-PCM water, in PySCF, 2 runs (14 to 17 atoms): 146 to 277 s each on 16 vCPUs (AMD EPYC).", "relaxation of the lowest candidates by B3LYP-D4 in C-PCM water, in PySCF, 4 runs (2 to 15 atoms): 12 to 165 s each on 4 vCPUs (AMD EPYC, Intel Xeon).", "vibrations by B3LYP-D4 in C-PCM water, in PySCF, 3 runs (2 to 15 atoms): 7 to 311 s each on 4 vCPUs (AMD EPYC).", "search by a learned potential (OrbMol-v2) plus a model of solvation, 2 runs (2 to 5 atoms): 11 to 16 s each on 4 vCPUs (AMD EPYC).", "def2-TZVPD single points in PySCF, in four functionals in SMD water, and in ωB97M-V also in C-PCM and a vacuum, 11 runs (2 to 32 atoms): 11 to 1,712 s each on 4 vCPUs (AMD EPYC)."]}